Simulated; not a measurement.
{"formula": "YBi(PO4)2", "space_group": "I-4m2", "property": "point defect", "of": {"defect": "interstitial O"}, "method": {"name": "r²SCAN supercell at one k-point, searched from several starting structures in PBEsol, corrected for its size, and set against HSE06's band edges", "program": "VASP 6.6.1, with our DFT code for the band edges and the permittivity, and pydefect 0.10.1 for the correction"}, "notes": ["Charges from +2 to −2 were calculated, in a supercell of 72 atoms whose images lie 9.9 Å apart. There, at one mean-value k-point, away from Γ, VASP relaxed 17 defect structures with PBEsol, and then, with r²SCAN, the best at each charge that the defect held. A relaxation stops, often at its first step in the second functional, once it is predicted to gain under 4 meV more in the first or 8 meV in the second, and that gain is counted. One that runs out of steps may have up to 50 meV left. The size correction (after Kumagai and Oba) uses a static permittivity of 13.4 to 16.6 by axis.", "The remaining notes are on the crystal's structure and ground state.", "With spin–orbit coupling a gap in r²SCAN is usually too narrow, so it needn't be nearer the real one than the gap without."], "values": {"host_band_gap_eV": 6.24, "stable_charges": [1, 0, -2], "transition_levels": [{"charges": "+1/0", "above_valence_band_eV": 0.85, "below_conduction_band_eV": 5.39}, {"charges": "0/-2", "above_valence_band_eV": 2.69, "below_conduction_band_eV": 3.55}], "formation_energy_with_fermi_level_at_valence_band_top_eV": {"+2": 3.05, "+1": 2.43, "0": 3.28, "-1": 6.18, "-2": 8.66}, "formation_energy_with_fermi_level_in_mid_gap_eV": 2.42, "growth_for_these_energies": {"favours_the_defect": "most", "chemical_potentials_from_elements_at_0_K_eV": {"O": -1.1}, "in_equilibrium_with": ["the phases into which the crystal would decompose, in its place", "O₂ gas at 1000 K and 1 bar"]}, "opposite_growth": {"chemical_potentials_from_elements_at_0_K_eV": {"O": -3.07}, "in_equilibrium_with": ["the phases into which the crystal would decompose, in its place", "elemental Bi", "solid BiPO₄ from the Materials Project", "solid Bi₂P₄O₁₃ from the Materials Project"], "adds_to_formation_energy_eV": 1.97}, "unpaired_electrons": {"+1": 1, "0": 0, "-2": 0}, "capture_of_a_carrier": {"charge_before": 0, "captures": "electron", "zero_phonon_line_eV": 3.35, "relaxation_energy_eV": 3.43, "mean_phonon_energy_meV": null, "huang_rhys_factor": null, "classical_barrier_to_nonradiative_capture_eV": null, "emission_peak_if_radiative_eV": null, "emission_width_at_300_K_eV": null}}, "structure": {"cell": {"a": 7.015, "c": 6.11}, "sites": [["Y", "2a", 0, 0, 0], ["Bi", "2c", 0, 0.5, 0.25], ["P", "2b", 0, 0, 0.5], ["P", "2d", 0, 0.5, 0.75], ["O", "8i", 0.1696, 0, 0.6606], ["O", "8i", 0.3247, 0, 0.0966]], "relaxed_in": "r²SCAN", "starting_structure": "a calculated one, made by putting other elements into a structure from the Materials Project or the Crystallography Open Database and relaxing it with the learned potential PET-OMat"}, "ground_state": {"method": "r²SCAN", "program": "our DFT code", "energy_above_hull_meV_per_atom": 22, "magnetic_order": "none"}, "notes_on_the_results": {"notes": ["Aligned by the mean electrostatic potential, HSE06's valence-band top lies 0.58 eV below r²SCAN's, and its conduction-band bottom 0.23 eV above r²SCAN's, whose gap is 5.43 eV with the supercell's settings. These values leave out spin–orbit coupling, which narrows the ground state's gap by 1.26 eV. Unless it is said below, a deep level stays put while those edges move, so its depth changes by that edge's shift.", "The level (0/−2) takes more than one electron at once (negative U), and there the charge −1 lies 0.21 eV higher.", "At a charge of −2, it has 1 P at 1.60 Å and 1 Bi at 2.35 Å, and one O atom has moved 0.8 Å away from it. At a charge of 0, it has 1 O at 1.50 Å. At a charge of +1, with one unpaired electron and 64% of the atoms' spin on two O, it has 1 O at 1.37 Å.", "These energies put the crystal 22 meV per atom above its competing phases of other formulas, which is within the functional's error, so it is taken as level with them, which narrows the chemical potentials' range or fixes them. From its element at 0 K, whatever else that would form, it costs 1.10 eV less.", "At a charge of 0 the defect can capture an electron from the conduction-band bottom, which frees 3.35 eV. The atoms then rearrange, by 14.9 amu^½ Å in mass-weighted distance, and give 3.43 eV to phonons, which is more than that, so it gives off no light. Of that relaxation, 0.34 eV is the correction for the cell's size, mostly for the ions' polarisation beyond it. The motion and its forces are only those within the cell. An atom moves by 1.5 Å or more, so that distance is too long if a like site lies nearer. By the forces that set off that motion, the phonons' mean energy is 53 meV, and so the Huang–Rhys factor is 65. The two states' parabolas cross 0.00 eV up, which is the classical barrier to capture without light. Any error in HSE06's gap passes into these energies. This capture is at the level (0/−1), 2.90 eV above the valence-band top and 3.35 eV below the conduction-band bottom. That isn't among the levels above, since the state at a charge of −1 misses being stable by 0.21 eV where it comes nearest. In that state, with one unpaired electron and 87% of the atoms' spin on two O, it has 1 P at 1.59 Å, and one O atom has moved 0.8 Å away from it. One pair of parabolas doesn't describe so long a move, so the phonons' energy, the Huang–Rhys factor and the barrier can't be trusted. The electron is taken from its band's edge, though by this method it first traps itself in this crystal, by 0.95 eV, which would lower the zero-phonon line by as much. In our tests in GaN, this method's emission peaks were 0.15 to 0.9 eV too low.", "O₂ is taken as no richer than at 1000 K and 1 bar, and all else is at 0 K. With the Fermi level less than 1.91 eV below the conduction-band bottom its energy is below zero, so it would form until it had pushed the Fermi level back.", "At a charge of +2, where it isn't stable, the last carriers may be the band's own, which only so small a cell holds near the defect. Each charge's spin was chosen at a k-point that splits degenerate levels, and in PBEsol unless another came close there, so a higher one may be the true one. Only its likeliest places were calculated, so a lower one may have been missed. Only the nearest neighbours are listed, so longer bonds may be left out. In such a compound of Bi, HSE06's gap may be too wide as well as too narrow, and the levels' depths err with it. The edges' error also passes into the formation energies of charged states, and of those with a shallow or localised carrier.", "The remaining notes are on the crystal's structure and ground state.", "Without spin–orbit coupling, a wide gap in r²SCAN of an oxide of Bi is typically within about 10% of the measured edge of absorption."], "on_the_method": {"known_error": "This sort of defect wasn't checked systematically, but donors' levels deeper than 0.1 eV were 0.4 eV from measured ones on average, and anion vacancies' 0.6 eV; formation energies were 0.5 eV off for Schottky and Frenkel pairs, nearly all in halides, and a like calculation of neutral oxygen vacancies was 0.8 eV off."}}, "run_times": {"this_property": ["Our DFT code, r²SCAN single point (12 atoms, 4×4×4 k-mesh): 8 s on 4 vCPUs (AMD EPYC).", "Our DFT code, HSE06 single point with band energies (12 atoms, 32 k-points, bands at 2 k-points): 12 s on 16 vCPUs (AMD EPYC).", "Our DFT code, r²SCAN single point with band energies (12 atoms, 5×5×5 k-mesh, bands at 4 k-points): 9 s on 4 vCPUs (Intel Xeon).", "Our DFT code, r²SCAN DFPT Γ-point phonons, permittivity and Born charges with their ground state (12 atoms, 4×4×4 k-mesh, further k-points of its own for the field's response): 21 s on 16 vCPUs (AMD EPYC).", "pydefect, finite-size charge corrections, 19 runs: 1 to 3 s each on 4 vCPUs, summing to 38 s.", "Its runs, timed or not, include those on the perfect crystal, and any on an element, but not those behind its hull of competing phases."]}}